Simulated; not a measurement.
{"formula": "Ba8Ag2Sn", "space_group": "P1", "property": "Bader charges", "method": {"name": "r²SCAN, with Bader's analysis of the density", "program": "our DFT code", "known_error": "In our tests on over 100 crystals, our DFT code's and VASP's mean charges of an element differed by 0.01 e in the median, and by about 0.3 e at most, in perchlorates, where our DFT code's match a calculation with all the electrons."}, "notes": ["Sites are numbered by element in the order of the structure's list, and are given only where an element's atoms differ by 0.05 e or more.", "A Bader charge is not an oxidation state: in a salt it's usually smaller, and in an alloy it also counts how the atoms share the space.", "Our own script averages the atoms' charges, and gives any maximum of the density on a bond between two like atoms of a non-metal or metalloid to those atoms.", "Electrons between the atoms, as in an electride, count as an atom's unless the density has a maximum there.", "The values leave out spin–orbit coupling."], "caution": "The crystal's structure or ground state is in some doubt; see the notes after the results.", "values": {"mean_charges_e": {"Ba": 0.68, "Ag": -1.63, "Sn": -2.15}, "charges_of_unlike_sites_e": {"Ba1": 0.54, "Ba2": 0.45, "Ba3": 0.77, "Ba4": 0.84, "Ba5": 0.71, "Ba6": 0.72, "Ba7": 0.6, "Ba8": 0.79, "Ag1": -1.53, "Ag2": -1.74}, "mean_basin_volumes_Å3": {"Ba": 44.5, "Ag": 51.4, "Sn": 61.8}}, "structure": {"cell": {"a": 7.66, "b": 7.957, "c": 9.134, "alpha": 98.77, "beta": 103.91, "gamma": 100.25}, "sites": [["Ba", "1a", 0, 0, 0], ["Ba", "1a", 0.0268, 0.4376, 0.4548], ["Ba", "1a", 0.1968, 0.5496, 0.9516], ["Ba", "1a", 0.2507, 0.0355, 0.6512], ["Ba", "1a", 0.4701, 0.2094, 0.3225], ["Ba", "1a", 0.6025, 0.6948, 0.6614], ["Ba", "1a", 0.6831, 0.3594, 0.9752], ["Ba", "1a", 0.7343, 0.8388, 0.3017], ["Ag", "1a", 0.2151, 0.7874, 0.3026], ["Ag", "1a", 0.4981, 0.9351, 0.9791], ["Sn", "1a", 0.7922, 0.1546, 0.6579]], "relaxed_in": "r²SCAN", "starting_structure": "a calculated one from the Alexandria database"}, "ground_state": {"method": "r²SCAN", "program": "our DFT code", "energy_above_hull_meV_per_atom": 64, "magnetic_order": "ferromagnetic", "kind_of_order_is_decided_in_this_method": false}, "notes_on_the_results": {"notes": ["The remaining notes are on the crystal's structure and ground state.", "The crystal's relaxation moved far from the starting structure.", "The crystal's relaxation began in space group Cm with 11 atoms in the primitive cell, and didn't keep that symmetry.", "The magnetic order is undecided, since no other order was obtained on this structure. DFT often gives a metal weak moments that the real one lacks, so this one's may not be real."]}, "run_times": {"this_property": ["Our DFT code, r²SCAN single point with Bader charges (11 atoms, 200 k-points, spin-polarised): 44 min on 16 vCPUs (Intel Xeon)."]}}